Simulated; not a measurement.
{"fragment": "Si", "formula": "Si", "covered_by": "Si*, 24 in the cell, or 17.7 a nm²", "face": "Mo₃Si(110)", "about": "Part of a network of reactions for the thermal atomic layer deposition of Mo3Si on itself. The slab was cut from the crystal at rev-vdW-DF2's lattice (a = 4.891 Å), and is 6.7 Å thick, with its lowest 44% of atoms held and Si outermost. In rev-vdW-DF2 it had the lowest surface energy of 15 endings of 5 low-index faces that aren't polar, each in its smallest cell, at chemical potentials midway between those of the film's equilibria with its two neighbouring solids. In rev-vdW-DF2's tests of this slab with Cl, CO and an adatom, a finer k-mesh than the energies' moved an energy of adsorption by up to 0.008 eV (0.5%), a wider cell (where the site was the same) by 0.005 eV (0.3%), and more held layers by 0.05 eV (3.1%), where the percentages are of those energies' mean size.", "method": "Plane-wave PAW DFT in our DFT code. rev-vdW-DF2 made the structures and vibrations, from starts that learned potentials proposed, and r²SCAN+rVV10, optB88-vdW and RPBE are single points on those structures. optB88-vdW is close kin to rev-vdW-DF2, so their agreement shows little. RPBE has no dispersion, so it binds large fragments too weakly, to the slab and to each other. A star marks what is adsorbed. Energies are electronic, with no zero-point energy unless they say so. PET-MAD ran with D3 dispersion. The slab is Mo48Si24, with its lowest 32 atoms held, in a cell of 1.35 nm² by 25 Å, with a dipole correction. Its k-mesh is 2×2 shifted for structures and 3×3 shifted for energies, which are extrapolated from a Gaussian smearing of 0.2 eV. Each energy had a search for lower electronic states. rev-vdW-DF2's also tested for a magnet, and the other methods have spin only where it found one. In a bond or a structure the slab's atoms are marked (s) and the layer's (l), and z is from the slab's highest atom under the layer alone. Atoms count as bonded within 1.22 times the sum of their covalent radii plus 0.1 Å, and hollows of different stacking aren't told apart. Wavenumbers are with the slab held still, so by the reduced mass the stretch of a bond to one of its atoms is too low, by up to about half where that atom is much the lighter. The layer is held still too, so the stretch of a heavy atom's bond to one of its light atoms can be several times too low. The layer serves as the surface. Its atoms stay near their places in the lowest arrangement found in which all touch the slab, and none of the slab's moves by over about 1.8 Å. Each energy is taken against that layer alone. Whatever the equation names is added to the whole layer. Whether such a layer would form, or last at a process's temperature, isn't tested here.", "the_layer_alone_in_rev-vdW-DF2": {"copies_by_their_bonds": {"Si to 1 Si": 7, "Si to 3 Mo and 2 Si": 5, "Si to 2 Mo and 2 Si": 4, "Si to 1 Mo": 3, "Si to 2 Mo and 1 Si": 2, "Si to 3 Mo and 1 Si": 2, "Si to 3 Mo and 3 Si": 1}, "contacts_of_bonding_length_between_copies": {"Si–Si": 40}}, "known_errors": ["Against 9 binding energies of H, O and small molecules on Ru, Rh and Ir, derived from measurements, the mean absolute error was 0.33 eV (29% of the mean size) in rev-vdW-DF2, 0.49 (43%) in r²SCAN+rVV10, 0.33 (29%) in optB88-vdW and 0.29 (25%) in RPBE. In rev-vdW-DF2, all of them were too strong. RPBE's error is mostly that of NH₃ and two alkanes, which it binds too weakly or not at all. In rev-vdW-DF2, 7 differences between them of over 0.2 eV (0.61 on average) were 25% off, and 100% had the right sign. So rev-vdW-DF2 missed our pass mark (0.2 eV and 25%, with differences under 50% off and 85% right in sign). Trends between faces are barely tested. No measured case had a halogen, a precursor or a large ligand, or was on Mo or a compound.", "No measured case had B, Si, P, a bare cluster or a C–C scission, and the error in an energy of formation grows with each atom.", "That check is of clean faces. Among spectators only two values were checked, water's binding among O on Ru and CO's barrier to burning among O on Rh (with 0.44 of a layer, against the measured 0.5), and the mean absolute error was 0.18 eV (20% of the mean size) in rev-vdW-DF2, 0.33 (37%) in r²SCAN+rVV10, 0.18 (21%) in optB88-vdW and 0.27 (30%) in RPBE. These are too few for a pass.", "A lower arrangement may exist. A fragment that is no step's reactant has seldom had such a start.", "Of 161 random states and tops on covered faces, a search twice as long from another seed found one lower by over 0.1 eV for 29 (18%), by 1.12 eV at most, and only a higher one for 25. It found one for 1 of the 2 that had none.", "In 14 random cases with no spin in the narrower cells, VASP's r²SCAN+rVV10 gave the saddles' heights over their two ends within 0.008 eV of this program's on average (1.0% of their mean size), and 0.04 eV at worst."], "search": "The learned potential PET-MAD relaxed 32 starts. Another learned potential relaxed the lowest again, with more starts. DFT relaxed 5 of the proposed structures.", "reaction": "SiH4(g) → Si* + 2 H2(g)", "its_energy_eV": {"covered": {"rev-vdW-DF2": -0.09, "r²SCAN+rVV10": -0.05, "optB88-vdW": -0.05, "RPBE": 0.02, "range": "0.11 eV, of values near zero (0.04 eV without RPBE)", "signs": "too near zero to tell"}, "clean": {"rev-vdW-DF2": -0.57, "r²SCAN+rVV10": -0.52, "optB88-vdW": -0.39, "RPBE": -0.3}}, "rise_from_the_clean_face_eV": {"rev-vdW-DF2": 0.49, "r²SCAN+rVV10": 0.46, "optB88-vdW": 0.33, "RPBE": 0.32, "range": "0.17 eV, 42% of their mean size (0.16 eV without RPBE)", "signs": "agree"}, "in_rev-vdW-DF2": {"bonded": "Si to 3 Si", "bonded_on_the_clean_face": "Si to 3 Mo and 1 Si", "bonds_to_the_slab_Å": {"Si1–Si(l)": [2.46, 2.47, 2.49]}, "bader_charge_e": 0.19, "work_function_eV": {"the_layer_alone": 4.65, "with_it": 4.65}, "wavenumbers_cm-1": "206 231 242", "structure_Å": "Si1 0.00 0.00 4.08; Si(l) 1.72 0.75 2.45; Si(l) -1.81 1.19 2.89; Si(l) 0.01 -2.04 2.70"}, "doubts": ["Some of these results are doubtful; see the notes after them."], "notes_on_the_results": {"doubts": ["Si* moves distant atoms of the slab or the layer by up to 0.57 Å, so its energy may include a change of the face itself."]}, "run_times": ["a search for a fragment's layers with the learned potential PET-MAD (104 atoms): 2,033 s on 16 vCPUs (AMD EPYC).", "anneals by molecular dynamics, and relaxations with a learned potential, and not DFT (96 atoms): 96 s on one shared H100.", "relaxations with a learned potential, and not DFT, 2 runs (96 to 97 atoms): 3 to 8 s each on one shared H100.", "rev-vdW-DF2 relaxation of a slab in our DFT code, 10 runs (96 to 97 atoms): 73 to 278 s each on 16 vCPUs (AMD EPYC, Intel Xeon).", "rev-vdW-DF2 single point on a slab in our DFT code, with a search for lower electronic states, 4 runs (96 to 97 atoms): 51 to 782 s each on 16 vCPUs (AMD EPYC, Intel Xeon).", "a search for a fragment's poses with the learned potential PET-MAD (97 atoms): 134 s on 16 vCPUs (Intel Xeon).", "r²SCAN+rVV10 single point on a slab in our DFT code, with a search for lower electronic states, 2 runs (96 to 97 atoms): 183 to 280 s each on 16 vCPUs (AMD EPYC).", "optB88-vdW single point on a slab in our DFT code, with a search for lower electronic states, 2 runs (96 to 97 atoms): 73 to 88 s each on 16 vCPUs (AMD EPYC, Intel Xeon).", "RPBE single point on a slab in our DFT code, with a search for lower electronic states, 2 runs (96 to 97 atoms): 44 to 63 s each on 16 vCPUs (AMD EPYC, Intel Xeon).", "rev-vdW-DF2 force constants of an adsorbate by finite differences in our DFT code (97 atoms): 118 s on 16 vCPUs (Intel Xeon)."]}